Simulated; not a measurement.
{"fragment": "SiH3SiHSiH3", "formula": "Si3H7", "covered_by": "Pt*, 28 in the cell, or 17.7 a nm²", "face": "PtSi(011)", "about": "Part of a network of reactions for the thermal atomic layer deposition of PtSi on itself. The slab was cut from the crystal at rev-vdW-DF2's lattice (a = 5.657, b = 3.626, c = 5.967 Å), and is 8.2 Å thick, with its lowest 50% of atoms held and Si outermost. In rev-vdW-DF2 it had the lowest surface energy of 37 endings of 9 low-index faces that aren't polar, each in its smallest cell, at chemical potentials midway between those of the film's equilibria with its two neighbouring solids. In rev-vdW-DF2's tests of this slab with Cl, CO and an adatom, a finer k-mesh than the energies' moved an energy of adsorption by up to 0.02 eV (1.4%), and more held layers by 0.11 eV (9.7%), where the percentages are of those energies' mean size.", "method": "Plane-wave PAW DFT in our DFT code. rev-vdW-DF2 made the structures and vibrations, from starts that learned potentials proposed, and r²SCAN+rVV10, optB88-vdW and RPBE are single points on those structures. optB88-vdW is close kin to rev-vdW-DF2, so their agreement shows little. RPBE has no dispersion, so it binds large fragments too weakly, to the slab and to each other. A star marks what is adsorbed. Energies are electronic, with no zero-point energy unless they say so. PET-MAD ran with D3 dispersion. The slab is Pt48Si48, with its lowest 48 atoms held, in a cell of 1.58 nm² by 27.5 Å, with a dipole correction. Its k-mesh is 2×2 shifted for structures and 2×2 shifted for energies, which are extrapolated from a Gaussian smearing of 0.2 eV. Each energy had a search for lower electronic states. rev-vdW-DF2's also tested for a magnet, and the other methods have spin only where it found one. In a bond or a structure the slab's atoms are marked (s) and the layer's (l), and z is from the slab's highest atom under the layer alone. Atoms count as bonded within 1.22 times the sum of their covalent radii plus 0.1 Å, and hollows of different stacking aren't told apart. The layer serves as the surface. Its atoms stay near their places in the lowest arrangement found in which all touch the slab, and none of the slab's moves by over about 1.8 Å. Each energy is taken against that layer alone. Whatever the equation names is added to the whole layer. Whether such a layer would form, or last at a process's temperature, isn't tested here.", "the_layer_alone_in_rev-vdW-DF2": {"copies_by_their_bonds": {"Pt to 1 Si": 14, "Pt to 1 Pt and 2 Si": 4, "Pt to 2 Pt and 1 Si": 4, "Pt to 1 Pt and 1 Si": 4, "Pt to 3 Pt and 2 Si": 2}, "contacts_of_bonding_length_between_copies": {"Pt–Pt": 84}, "it_rebuilds_the_face": "It moves atoms of the slab by up to about 1.1 Å."}, "known_errors": ["Against 9 binding energies of H, O and small molecules on Ru, Rh and Ir, derived from measurements, the mean absolute error was 0.33 eV (29% of the mean size) in rev-vdW-DF2, 0.49 (43%) in r²SCAN+rVV10, 0.33 (29%) in optB88-vdW and 0.29 (25%) in RPBE. In rev-vdW-DF2, all of them were too strong. RPBE's error is mostly that of NH₃ and two alkanes, which it binds too weakly or not at all. In rev-vdW-DF2, 7 differences between them of over 0.2 eV (0.61 on average) were 25% off, and 100% had the right sign. So rev-vdW-DF2 missed our pass mark (0.2 eV and 25%, with differences under 50% off and 85% right in sign). Trends between faces are barely tested. No measured case had a halogen, a precursor or a large ligand, or was on Mo or a compound.", "That check is of clean faces. Among spectators only two values were checked, water's binding among O on Ru and CO's barrier to burning among O on Rh (with 0.44 of a layer, against the measured 0.5), and the mean absolute error was 0.18 eV (20% of the mean size) in rev-vdW-DF2, 0.33 (37%) in r²SCAN+rVV10, 0.18 (21%) in optB88-vdW and 0.27 (30%) in RPBE. These are too few for a pass.", "A lower arrangement may exist. A fragment that is no step's reactant has seldom had such a start.", "Of 161 random states and tops on covered faces, a search twice as long from another seed found one lower by over 0.1 eV for 29 (18%), by 1.12 eV at most, and only a higher one for 25. It found one for 1 of the 2 that had none.", "In 14 random cases with no spin in the narrower cells, VASP's r²SCAN+rVV10 gave the saddles' heights over their two ends within 0.008 eV of this program's on average (1.0% of their mean size), and 0.04 eV at worst."], "search": "The learned potential PET-MAD relaxed 112 starts. Another learned potential relaxed the lowest again, with more starts. DFT relaxed 2 of the proposed structures.", "outcome": "No minimum was found in which it and the layer both stay whole. In rev-vdW-DF2 the lowest of the starts that broke gave 3 SiH* + 4 H*.", "run_times": ["a search for a fragment's layers with the learned potential PET-MAD (128 atoms): 9,086 s on 16 vCPUs (AMD EPYC).", "anneals by molecular dynamics, and relaxations with a learned potential, and not DFT (124 atoms): 121 s on one shared H100.", "relaxations with a learned potential, and not DFT, 2 runs (124 to 134 atoms): 1 to 62 s each on one shared H100.", "rev-vdW-DF2 relaxation of a slab in our DFT code, 6 runs (124 to 134 atoms): 258 to 557 s each on 16 vCPUs (AMD EPYC).", "rev-vdW-DF2 single point on a slab in our DFT code, with a search for lower electronic states, 3 runs (124 atoms): 82 to 1,051 s each on 16 vCPUs (AMD EPYC, Intel Xeon).", "a search for a fragment's poses with the learned potential PET-MAD (134 atoms): 1,577 s on 16 vCPUs (Intel Xeon).", "r²SCAN+rVV10 single point on a slab in our DFT code, with a search for lower electronic states (124 atoms): 641 s on 16 vCPUs (Intel Xeon).", "optB88-vdW single point on a slab in our DFT code, with a search for lower electronic states (124 atoms): 150 s on 16 vCPUs (Intel Xeon).", "RPBE single point on a slab in our DFT code, with a search for lower electronic states (124 atoms): 66 s on 16 vCPUs (Intel Xeon)."]}